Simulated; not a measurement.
{"formula": "Fe2B", "space_group": "I4/mcm", "property": "relaxed structure and ground state", "method": {"name": "revPBE", "program": "dft", "in_general": "The crystal is relaxed with density functional theory in a plane-wave PAW code, using revPBE, a GGA functional, with spin. DFT starts from a learned potential's guess (PET-MAD or PET-OMat) where that lies near the starting structure, and from the starting structure too where the guess goes far. A few collinear magnetic orders are tried wherever a moment survives, and the relaxation keeps the starting symmetry unless such an order lowers it. All this is at 0 K, for perfectly ordered crystals, without zero-point energy, spin–orbit coupling, a Hubbard U or long-range dispersion forces."}, "structure": {"cell": {"a": 5.082, "c": 4.263}, "sites": [["Fe", "8h", 0.1672, 0.6672, 0], ["B", "4a", 0, 0, 0.25]], "relaxed_in": "revPBE", "starting_structure": "a measured one from the Crystallography Open Database", "before_relaxation": {"space_group": "I4/mcm", "cell": {"a": 5.109, "c": 4.249}, "sites": [["Fe", "8h", 0.1661, 0.6661, 0], ["B", "4a", 0, 0, 0.25]]}}, "values": {"volume_Å3_per_atom": 9.18, "density_g_per_cm3": 7.39, "formation_energy_eV_per_atom": -0.297, "band_gap_eV": 0.0, "magnetic_order": "ferromagnetic", "net_spin_moment_μB_per_formula_unit": 3.86, "largest_atomic_spin_moment_μB": 1.98}, "measured": ["Measured at an unlisted temperature: a = 5.109 Å and c = 4.249 Å (Anisotropy in single-crystal refractory compounds, Proceedings of an international symposium 1, 3, 1968; COD 1511153). The relaxed volume is 0.7% smaller. In the measured cell, the relaxed fractional coordinates put every atom within 0.01 Å of its measured place."], "notes_on_the_results": {"notes": ["Relaxed Fe₂B: space group I4/mcm, 6 atoms in the primitive cell, 9.18 Å³ per atom, 7.39 g/cm³", "Neighbours: Fe has 4 B at 2.17 Å and 11 Fe at 2.40 to 2.73 Å. B has 2 B at 2.13 Å and 8 Fe at 2.17 Å.", "Formation energy: −0.297 eV per atom, from ferromagnetic bcc Fe (space group Im-3m) and α-rhombohedral B (space group R-3m).", "Magnetism: ferromagnetic, with a net moment of 3.86 μB per formula unit (μ₀M = 1.633 T). The moments within atomic spheres, whose radii are about 0.4 of each atom's shortest bond and so grow with it, are Fe 1.98, B −0.13 μB.", "This is the lowest state found from 15 collinear starts. On the structure relaxed from parallel spins, rougher runs with fewer k-points give the states these energies in meV per Fe, by the share of Fe–Fe pairs that are opposed: parallel, 0; none at 2.40 Å, half at 2.44 Å and none at 2.68 Å, +90; none at 2.40 Å, half at 2.44 Å and half at 2.68 Å, +113; all at 2.40 Å, none at 2.44 Å and half at 2.68 Å, +148. With each relaxed and with the full k-points, the best other state of short period lies 103 meV per Fe higher. An order that turns over less often, as with two layers up and two down, or unevenly, as with one spin in four, lies closer to parallel spins, at +90 meV per Fe in the rougher runs, but isn't counted as the best other state. The list leaves out further states, from +165 up.", "Band gap (revPBE): none, so it is a metal. The density of states at the Fermi level, averaged over about 0.1 eV, is 0.69 per eV per atom. Its spin polarisation is 20%, in favour of the minority spin."]}, "run_times": {"this_calculation": ["revPBE single point, 16 runs: from 4 s (6 atoms, 192 k-points, spin-polarised) to 9 s (6 atoms, 12×12×12 k-mesh, spin-polarised) on 4 vCPUs, summing to 1.7 min.", "revPBE single point (12 atoms, 864 k-points, spin-polarised): 8 s on 16 vCPUs (AMD EPYC).", "revPBE relaxation (6 atoms, 9×9×9 k-mesh, spin-polarised, 7 steps): 10 s on 4 vCPUs (AMD EPYC).", "revPBE relaxation, 2 runs (12 atoms, 360 k-points, spin-polarised): 10 s (9 steps) and 11 s (6 steps) on 16 vCPUs (AMD EPYC).", "revPBE single point (12 atoms, 288 k-points, spin-polarised, light settings): 2.4 min on 4 vCPUs (Intel Xeon).", "revPBE single point with band energies (6 atoms, 12×12×12 k-mesh, bands at 349 k-points, spin-polarised): 13 s on 4 vCPUs (AMD EPYC).", "Together these used 26 vCPU-minutes."]}}